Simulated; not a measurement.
{"formula": "K4HoAc3S8", "space_group": "R-3m", "property": "relaxed structure and formation energy", "method": {"name": "r²SCAN+rVV10", "program": "our DFT code", "known_error": "On compounds with a large volume per atom in our tests, it missed measured formation enthalpies by 0.06 eV per atom and volumes by 1.7% on average."}, "notes": ["A learned potential took the relaxation's first steps, and DFT finished it. No distortion of lower symmetry was looked for, except any that an order of spins or orbitals brings, so the crystal may be unstable against one.", "The values with spin–orbit coupling rest on a further run, with no atom moved. All the others leave it out. In our tests on six compounds, our DFT code and VASP differed by 0.01 eV per atom on average in the coupling's effect on the formation energy.", "The hull is built from a list of measured and predicted phases of these elements, in the same method. Most of those were relaxed by a learned potential and then loosely by DFT, which in a few left the potential's cell as it was.", "A label such as K1 counts that element's sites, in the structure's order.", "The formation energy is relative to bcc K, hcp Ho (taken without spin, though weak 5d moments would lower that metal by about 20 meV per atom in r²SCAN with 4f frozen), fcc Ac and orthorhombic S₈.", "Our list of phases has no other structure of this formula, so none was compared.", "Ho is calculated as trivalent, with its 4f electrons held in the core, so their moment and levels are left out. Its PAW file is pslibrary's, regenerated with an added f projector that was set by agreement with VASP.", "Holding 4f in the core leaves false steps in formation energy from one lanthanide to the next. The energy above the hull mostly cancels these steps. A frozen 4f shell overstates the lanthanides' contraction. In our r²SCAN tests against measured cells, insulators' volumes were typically 2% too large with Pr or Nd and 1 to 2% too small with Dy to Tm, against 0.5% too large with Y, La or Lu.", "Actinium has no stable isotope, so this crystal is radioactive.", "The gap in r²SCAN+rVV10 is usually too narrow, but the 4f levels that are left out, above all Pr's and Tb's, can really lie inside a wide gap, and make the real one narrower still.", "Its values with spin–orbit coupling are our DFT code's without it, plus the changes that VASP finds in r²SCAN, since our DFT code can't add it with our PAW files that hold 4f electrons in the core."], "caution": "Some of these results are doubtful; see the notes after them.", "values": {"formation_energy_eV_per_atom": -2.174, "energy_above_hull_meV_per_atom": 23, "band_gap_eV": 2.89, "density_g_per_cm3": 4.46, "volume_Å3_per_atom": 29.32, "magnetic_order_without_4f_moments": "none", "formation_energy_with_spin_orbit_eV_per_atom": -2.16, "band_gap_with_spin_orbit_eV": 2.81, "dimensions_of_bonding": 3, "is_polar": false, "nearest_neighbours_Å": {"Ho–S": 2.8, "Ac–S": 2.97, "K–S": 3.21}, "neighbours": {"K1": "6 S at 3.37 Å [KS₆ octahedron, angles 85 to 95°]", "K2": "6 S at 3.21 Å [KS₆ octahedron, angles 79 to 101°]", "Ho": "6 S at 2.80 Å [HoS₆ octahedron]", "Ac": "6 S (2 at 2.97 and 4 at 2.99 Å) [AcS₆ octahedron, angles 81 to 99°]", "S1": "3 Ac at 2.97 Å and 3 K at 3.21 Å", "S2": "1 Ho at 2.80 Å, 2 Ac at 2.99 Å and 3 K (2 at 3.21 and 1 at 3.37 Å)"}, "lowest_mixture_of_other_formulas": [{"formula": "KAcS2", "space_group": "R-3m", "share_of_atoms": 0.75, "formation_energy_eV_per_atom": -2.193, "structure_is_by_analogy": true}, {"formula": "KHoS2", "space_group": "R-3m", "share_of_atoms": 0.25, "formation_energy_eV_per_atom": -2.208, "structure_is_from": "the Materials Project"}], "energy_above_that_mixture_meV_per_atom": 23}, "structure": {"cell": {"a": 8.617, "c": 21.883}, "sites": [["K", "3a", 0, 0, 0], ["K", "9e", 0.5, 0, 0], ["Ho", "3b", 0, 0, 0.5], ["Ac", "9d", 0.5, 0, 0.5], ["S", "6c", 0, 0, 0.2407], ["S", "18h", 0.157, 0.843, 0.5704]], "relaxed_in": "r²SCAN+rVV10", "before_relaxation": {"source": "a calculated one from the Alexandria database", "space_group": "R-3m", "cell": {"a": 8.672, "c": 22.246}, "sites": [["K", "3a", 0, 0, 0], ["K", "9e", 0.5, 0, 0], ["Ho", "3b", 0, 0, 0.5], ["Ac", "9d", 0.5, 0, 0.5], ["S", "6c", 0, 0, 0.2391], ["S", "18h", 0.1575, 0.8425, 0.5691]]}}, "notes_on_the_results": {"notes": ["Through its 6 S, Ho shares edges with 6 Ac. Through its 6 S, Ac shares edges with 2 Ho and 4 Ac. That count leaves out K.", "No moments survive from a start with parallel spins.", "Whether the band gap is direct is left open, since the calculated cell is nearly 4 copies of a smaller one, whose bands it folds together.", "In VASP's r²SCAN, the gap with spin–orbit coupling is 2.87 eV, against 2.95 eV without it."]}, "run_times": {"relaxation_and_ground_state": ["The learned potential PET-OMat, first guess at the structure, which DFT may not use (16 atoms): 6 s on 4 vCPUs (Intel Xeon).", "Our DFT code, r²SCAN+rVV10 single point (16 atoms, 25 k-points, spin-polarised): 45 s on 4 vCPUs (AMD EPYC).", "Our DFT code, r²SCAN+rVV10 single point (16 atoms, 108 k-points): 23 s on 16 vCPUs (Intel Xeon).", "Our DFT code, r²SCAN+rVV10 relaxation (16 atoms, 25 k-points, 6 steps): 33 s on 16 vCPUs (AMD EPYC).", "Our DFT code, r²SCAN+rVV10 single point with band energies (16 atoms, 3×3×3 k-mesh, bands at 35 k-points): 9 s on 16 vCPUs (AMD EPYC).", "Our DFT code, r²SCAN+rVV10 single point with band energies (16 atoms, 3×3×3 k-mesh, bands at 3 k-points): 22 s on 4 vCPUs (AMD EPYC)."]}}